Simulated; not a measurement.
{"material": "amorphous SiO₂/largely crystalline HfO₂ with an oxide layer of 50% B and 50% Ca, at 10.9×10¹⁴ cations/cm²", "family": "thinner and thicker dipole layers between amorphous silica and largely crystalline hafnia", "design": {"dopant": "B", "codopant": "Ca", "share": 50, "cations": 12}, "added_cations_1e14_per_cm2": {"B": 5.44, "Ca": 5.44}, "method": "Learned potentials made this structure. NEP89 quenched the two films, and PET-MAD relaxed them, and then, with every mass set to 25 u, melted the middle of the stack at 5000 K, held it at 3200 K for 4.5 ps, cooled it to 1400 K in 9 ps and then to 100 K, and relaxed it. r²SCAN at 500 eV (PAW, Γ point, dipole correction) then relaxed it for up to 12 steps, towards 0.12 eV/Å. Atoms tagged 0 stayed where the potentials put them, and those tagged 2 moved as one body. The undoped stacks' and crystalline oxides' values were calculated beforehand in the DFT code, with the same PAW files. A threshold shift is the vacuum step of a blank, which is the same stack with a layer of HfO₂, less this stack's. The blank's layer has as many cations as this one. What HSE06 adds to the blank is taken from a blank with eight. No cell was tested for whether bonds still join the silica to the hafnia.", "check_against_measurements": "At this dose the method failed its check. With La, Al and Y, mean shifts from the blank were 0.37 V off, where predicting no shift gives 0.29, though the three came out in the measured order. From the stack with no layer, which wasn't the check's zero, they were 0.20 V off. The measured values were interpolated or scaled from other doses, and the other elements and quantities are unchecked at this one. No measured shift was compared for B. No measured shift was compared for Ca.", "limits": "There is no silicon channel, gate metal or fixed charge, and the layer was put at the interface by hand. The potentials have no explicit long-range electrostatics. PET-MAD's energies favour large dipoles more than r²SCAN's do, so it probably exaggerates differences between layers. The slab's free faces can set its gap. The melt's height is fixed by an assumed volume for each oxide, which the added thickness mostly repeats.", "note": "This is one small glass. Its step scatters from glass to glass by 0.6 to 1.2 V, depending on the layer, so only the mean of many is a prediction. A state's shares are as the DFT code divides it among the atoms, and another division would give other shares.", "zero_of_the_shifts": "The blank only adds HfO₂ to HfO₂, which should shift nothing, yet its vacuum step lies 0.41 ± 0.05 V from that of the stack with no layer, for an unknown cause. So the zero of these shifts is unsure by about that much, and those from the blank were mostly more negative than the measured ones.", "threshold_shift_of_all_cells_V": {"mean": -0.853, "standard_error": 0.074, "cells": 128, "mean_from_the_stack_with_no_layer": -0.443}, "r2SCAN": {"vacuum_step_hafnia_less_silica_eV": -0.324, "slab_gap_eV": 4.213, "highest_filled_state_shares": {"O": 0.94, "Si": 0.03, "Hf": 0.0, "B": 0.0, "Ca": 0.02}, "lowest_empty_state_shares": {"O": 0.61, "Si": 0.22, "Hf": 0.14, "B": 0.01, "Ca": 0.02}, "threshold_shift_V": -0.788, "largest_force_left_eV_per_angstrom": 0.084, "dopants": {"B": {"effective_coordination_number": 2.91, "oxygen_bond_angstrom": 1.371, "share_of_its_oxygens_on_Si": 0.29, "share_of_its_oxygens_on_Hf": 0.35}, "Ca": {"effective_coordination_number": 5.03, "oxygen_bond_angstrom": 2.36, "share_of_its_oxygens_on_Si": 0.32, "share_of_its_oxygens_on_Hf": 0.44}}, "Si_O_Si_bridges": 44, "oxygens_on_one_Si": 8, "O_O_bonds": 0}, "structure_from_the_learned_potentials": {"cell_angstrom": [10.5, 10.5, 30.0], "elements": "O O O Si O Si Si Si O O O O O O Si O Si Si O O O O O O Si O Si O O Si Si Si O Si O O O Si Si O O O O O O O O Si O O O Si O Si O O O O O O Si O Si O Si O Si O Si O Si O O O O O O O Hf O O O O O O Hf Hf Hf O Hf O Hf O O Hf O O O O O O O O O O Hf O O Hf O O O O Hf O Hf Hf O O O O Hf O Hf O O Hf O O O Hf Hf O O Hf Hf Hf Hf O Hf Hf O O Hf B O B Ca O O B Ca O O O O O Ca O Ca O O B O Ca B O O B O Ca", "tags": "101000111111111001111000110001010101111100111011101011100000001001110000112112112122122211111222121211211222112211112222212112211111212222212221111111111111111111111111111", "positions_angstrom": [[5.991, 7.598, 11.626], [4.009, 0.845, 5.96], [0.964, 10.483, 12.223], [4.506, 9.771, 6.074], [3.148, 3.468, 6.427], [2.521, 4.906, 7.023], [3.415, 5.014, 9.996], [9.194, 1.923, 9.971], [8.633, 0.612, 10.638], [9.484, 5.252, 11.241], [2.047, 4.56, 13.924], [9.596, 8.815, 13.138], [10.367, 3.934, 13.372], [1.422, 7.752, 12.687], [5.797, 0.716, 12.14], [4.399, 2.02, 8.32], [7.486, 9.611, 6.266], [3.948, 1.988, 9.96], [4.702, 10.054, 12.476], [2.698, 1.078, 10.538], [8.123, 8.115, 14.816], [7.993, 0.663, 6.124], [10.472, 0.589, 6.509], [8.596, 8.468, 5.852], [7.754, 9.802, 10.713], [7.324, 5.705, 9.994], [9.773, 7.464, 6.407], [3.448, 8.718, 5.363], [9.188, 4.302, 8.537], [4.693, 8.421, 12.29], [3.411, 1.947, 7.022], [8.559, 4.659, 10.027], [0.634, 7.739, 5.518], [1.386, 1.408, 11.484], [2.069, 1.305, 7.68], [3.484, 8.132, 11.216], [2.247, 5.859, 10.771], [0.708, 9.199, 13.218], [9.215, 4.956, 12.842], [8.246, 3.137, 10.492], [2.666, 6.396, 6.315], [0.243, 10.16, 8.905], [8.805, 8.66, 10.166], [3.364, 3.452, 10.335], [1.678, 2.533, 12.635], [9.349, 5.873, 6.335], [6.278, 9.772, 9.976], [2.027, 7.416, 11.201], [0.936, 8.027, 10.194], [8.902, 1.745, 8.403], [5.257, 1.57, 10.849], [9.834, 4.478, 7.048], [4.824, 5.504, 10.577], [7.074, 3.066, 14.104], [0.224, 2.037, 10.508], [1.863, 9.152, 7.203], [10.144, 7.732, 7.984], [6.03, 9.548, 5.493], [9.42, 3.087, 6.243], [0.948, 4.583, 7.197], [9.185, 1.55, 6.803], [3.348, 5.159, 8.38], [5.996, 6.562, 10.341], [7.209, 9.273, 7.829], [2.166, 7.961, 6.089], [6.294, 1.777, 13.242], [10.239, 8.652, 9.328], [7.802, 4.234, 13.121], [1.078, 0.036, 7.565], [4.611, 9.432, 7.672], [5.838, 8.989, 8.627], [5.655, 7.423, 9.015], [6.256, 9.905, 15.861], [0.493, 5.973, 19.191], [1.681, 4.234, 24.584], [8.581, 9.392, 18.82], [5.835, 6.061, 18.933], [4.12, 0.725, 24.634], [9.76, 0.738, 19.021], [8.307, 4.257, 20.711], [1.716, 2.487, 22.628], [8.503, 2.516, 18.87], [1.68, 0.734, 24.581], [6.933, 7.728, 24.585], [0.564, 0.706, 20.894], [5.558, 4.228, 23.111], [0.309, 4.231, 23.109], [8.226, 5.977, 24.209], [0.583, 4.176, 20.996], [7.133, 2.444, 20.429], [3.293, 6.752, 15.494], [1.963, 5.941, 20.52], [3.142, 0.722, 20.704], [4.123, 4.227, 24.635], [5.557, 0.726, 23.112], [9.37, 0.73, 24.637], [0.65, 9.436, 18.949], [1.718, 9.479, 22.627], [8.362, 7.679, 20.667], [9.373, 4.229, 24.634], [9.758, 4.714, 17.155], [0.586, 7.789, 20.979], [9.689, 2.482, 22.819], [0.489, 2.537, 19.008], [3.338, 6.116, 18.984], [8.224, 9.477, 24.21], [9.694, 9.482, 22.821], [4.441, 2.477, 22.821], [7.23, 9.48, 20.472], [3.068, 4.087, 20.455], [6.968, 5.979, 22.626], [9.692, 5.979, 22.816], [3.09, 7.73, 20.906], [4.572, 4.385, 19.145], [5.824, 7.698, 20.999], [9.788, 4.151, 19.334], [8.223, 2.479, 24.212], [4.442, 9.476, 22.819], [6.969, 9.473, 22.628], [6.932, 4.231, 24.582], [1.682, 7.728, 24.578], [4.543, 0.622, 19.115], [1.719, 5.976, 22.622], [9.901, 7.798, 19.292], [5.582, 2.504, 19.081], [4.443, 5.977, 22.819], [0.307, 0.732, 23.111], [5.82, 0.636, 20.875], [4.426, 0.436, 17.045], [5.795, 4.319, 20.928], [1.966, 9.495, 20.527], [1.892, 2.363, 20.471], [9.374, 7.727, 24.631], [8.299, 0.71, 20.597], [0.31, 7.728, 23.106], [5.561, 7.726, 23.112], [2.974, 5.976, 24.207], [2.972, 2.478, 24.21], [4.122, 7.726, 24.635], [7.178, 5.969, 20.496], [2.974, 9.475, 24.209], [6.966, 2.477, 22.629], [6.93, 0.728, 24.582], [4.487, 7.732, 19.456], [8.968, 7.762, 13.878], [8.508, 5.965, 18.706], [9.319, 5.944, 17.521], [1.18, 6.584, 14.84], [1.164, 9.282, 14.734], [3.329, 9.358, 18.953], [1.255, 3.703, 13.278], [7.873, 0.013, 14.437], [4.457, 7.81, 13.749], [3.629, 3.805, 17.386], [5.937, 3.788, 14.912], [4.018, 8.987, 15.838], [2.015, 2.296, 16.382], [3.934, 4.474, 15.208], [8.262, 2.234, 14.83], [10.105, 2.662, 16.135], [9.678, 7.195, 17.124], [9.413, 6.42, 13.625], [2.823, 2.67, 17.382], [2.92, 1.919, 18.588], [7.528, 8.454, 16.991], [3.928, 7.846, 15.041], [5.893, 9.301, 18.914], [7.133, 10.14, 12.203], [4.961, 9.989, 16.227], [10.072, 0.67, 17.081], [1.824, 10.39, 16.698]]}, "structure_after_r2SCAN": {"cell_angstrom": [10.5, 10.5, 30.0], "elements": "O O O Si O Si Si Si O O O O O O Si O Si Si O O O O O O Si O Si O O Si Si Si O Si O O O Si Si O O O O O O O O Si O O O Si O Si O O O O O O Si O Si O Si O Si O Si O Si O O O O O O O Hf O O O O O O Hf Hf Hf O Hf O Hf O O Hf O O O O O O O O O O Hf O O Hf O O O O Hf O Hf Hf O O O O Hf O Hf O O Hf O O O Hf Hf O O Hf Hf Hf Hf O Hf Hf O O Hf B O B Ca O O B Ca O O O O O Ca O Ca O O B O Ca B O O B O Ca", "tags": "101000111111111001111000110001010101111100111011101011100000001001110000112112112122122211111222121211211222112211112222212112211111212222212221111111111111111111111111111", "positions_angstrom": [[6.043, 7.571, 11.574], [4.009, 0.845, 5.96], [0.945, 10.361, 12.16], [4.506, 9.771, 6.074], [3.148, 3.468, 6.427], [2.521, 4.906, 7.023], [3.449, 4.953, 9.983], [9.18, 1.889, 9.973], [8.641, 0.565, 10.615], [9.544, 5.138, 11.182], [2.001, 4.519, 13.708], [9.587, 8.635, 12.996], [10.344, 3.7, 13.278], [1.461, 7.629, 12.563], [5.747, 0.662, 12.161], [4.399, 2.02, 8.32], [7.486, 9.611, 6.266], [3.936, 1.92, 9.945], [4.699, 9.941, 12.493], [2.664, 1.002, 10.458], [7.947, 7.826, 14.459], [7.993, 0.663, 6.124], [10.472, 0.589, 6.509], [8.596, 8.468, 5.852], [7.75, 9.775, 10.755], [7.354, 5.688, 9.97], [9.773, 7.464, 6.407], [3.448, 8.718, 5.363], [9.188, 4.302, 8.537], [4.696, 8.335, 12.186], [3.411, 1.947, 7.022], [8.554, 4.611, 10.008], [0.634, 7.739, 5.518], [1.37, 1.293, 11.431], [2.069, 1.305, 7.68], [3.52, 8.101, 11.059], [2.273, 5.796, 10.72], [0.691, 9.015, 13.087], [9.241, 4.792, 12.762], [8.203, 3.093, 10.453], [2.666, 6.396, 6.315], [0.243, 10.16, 8.905], [8.816, 8.641, 10.181], [3.388, 3.396, 10.338], [1.718, 2.394, 12.579], [9.349, 5.873, 6.335], [6.291, 9.73, 9.989], [2.07, 7.361, 11.088], [0.975, 7.995, 10.104], [8.902, 1.745, 8.403], [5.216, 1.426, 10.799], [9.834, 4.478, 7.048], [4.863, 5.454, 10.552], [7.028, 2.987, 13.978], [0.21, 1.994, 10.503], [1.863, 9.152, 7.203], [10.144, 7.732, 7.984], [6.03, 9.548, 5.493], [9.42, 3.087, 6.243], [0.948, 4.583, 7.197], [9.185, 1.55, 6.803], [3.348, 5.159, 8.38], [6.022, 6.529, 10.307], [7.209, 9.273, 7.829], [2.166, 7.961, 6.089], [6.014, 1.886, 13.156], [10.236, 8.649, 9.327], [7.791, 4.146, 12.991], [1.078, 0.036, 7.565], [4.611, 9.432, 7.672], [5.838, 8.989, 8.627], [5.655, 7.423, 9.015], [6.214, 9.597, 15.513], [0.272, 5.628, 18.574], [1.471, 3.888, 23.912], [8.334, 9.005, 18.126], [5.626, 5.772, 18.239], [3.91, 0.379, 23.962], [9.497, 0.385, 18.314], [8.101, 3.975, 20.003], [1.506, 2.142, 21.956], [8.287, 2.191, 18.227], [1.47, 0.388, 23.909], [6.723, 7.383, 23.913], [0.338, 0.38, 20.216], [5.348, 3.882, 22.439], [0.1, 3.885, 22.437], [8.016, 5.631, 23.537], [0.37, 3.795, 20.309], [6.941, 2.128, 19.777], [3.284, 6.549, 15.366], [1.758, 5.593, 19.866], [2.924, 0.398, 20.102], [3.913, 3.881, 23.963], [5.348, 0.38, 22.44], [9.161, 0.384, 23.965], [0.429, 9.15, 18.268], [1.508, 9.133, 21.955], [8.161, 7.332, 20.006], [9.164, 3.883, 23.962], [9.652, 4.395, 16.53], [0.373, 7.48, 20.298], [9.479, 2.136, 22.147], [0.275, 2.185, 18.271], [3.114, 5.772, 18.338], [8.014, 9.131, 23.538], [9.484, 9.136, 22.149], [4.231, 2.131, 22.149], [7.018, 9.126, 19.815], [2.86, 3.744, 19.79], [6.758, 5.634, 21.954], [9.482, 5.634, 22.143], [2.867, 7.409, 20.232], [4.379, 4.068, 18.504], [5.599, 7.352, 20.324], [9.588, 3.8, 18.65], [8.013, 2.133, 23.54], [4.233, 9.13, 22.147], [6.759, 9.128, 21.956], [6.723, 3.885, 23.91], [1.472, 7.382, 23.906], [4.362, 0.324, 18.561], [1.509, 5.63, 21.95], [9.705, 7.486, 18.617], [5.38, 2.189, 18.481], [4.233, 5.631, 22.146], [0.097, 0.387, 22.439], [5.631, 0.306, 20.246], [4.381, 0.312, 16.506], [5.591, 4.016, 20.258], [1.734, 9.184, 19.874], [1.658, 2.027, 19.803], [9.164, 7.381, 23.959], [8.081, 0.354, 19.893], [0.1, 7.382, 22.434], [5.351, 7.38, 22.44], [2.764, 5.63, 23.535], [2.763, 2.132, 23.538], [3.913, 7.38, 23.963], [6.963, 5.662, 19.826], [2.764, 9.13, 23.537], [6.756, 2.131, 21.957], [6.72, 0.382, 23.91], [4.235, 7.414, 18.788], [8.94, 7.546, 13.662], [8.298, 5.76, 17.924], [9.236, 5.644, 16.851], [1.075, 6.424, 14.862], [1.103, 8.991, 14.61], [3.09, 9.078, 18.291], [1.252, 3.575, 13.156], [8.135, -0.222, 14.607], [4.372, 7.5, 13.519], [3.457, 3.464, 16.752], [6.068, 3.832, 14.901], [3.949, 8.805, 15.49], [1.898, 1.899, 15.754], [4.001, 4.403, 14.751], [8.193, 2.031, 14.523], [10.132, 2.392, 15.576], [9.74, 6.852, 16.464], [9.503, 6.243, 13.51], [2.682, 2.32, 16.747], [2.726, 1.585, 17.972], [7.114, 7.781, 16.5], [3.862, 7.615, 14.804], [5.642, 8.972, 18.304], [7.136, 10.188, 12.233], [4.927, 9.789, 15.803], [9.689, 0.333, 16.363], [1.872, 10.109, 16.345]]}, "run_times": ["melt and quench of 2 cells with the learned potential PET-MAD, 64 runs (171 atoms): 2,069 to 6,524 s each on 4 vCPUs (AMD EPYC, Intel Xeon).", "r²SCAN relaxation, 128 runs (171 atoms): 123 to 849 s each on 16 vCPUs (AMD EPYC, Intel Xeon).", "HSE06 single point, 4 runs (171 atoms): 473 to 707 s each on 16 vCPUs (AMD EPYC)."]}